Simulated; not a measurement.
{"formula": "CaHCl", "space_group": "P4/nmm", "property": "lattice thermal conductivity", "of": {"temperature_K": 600}, "method": {"name": "the phonons' Boltzmann equation with three-phonon, four-phonon and isotope scattering, and wave-like tunnelling between branches, on forces from r²SCAN", "program": "The DFT code, phono3py 4.13 and FourPhonon 1.3, with our own scripts for the force constants", "known_error": "In our test of r²SCAN near 300 K on 7 crystals with such strongly damped phonons, it was typically a factor of 1.4 from the measured value, and mostly too low. None of those was a metal or a magnet, or held hydrogen."}, "notes": ["The conductivity is a mean over directions, for the perfect lattice as it is at 0 K, whether or not that survives to this temperature.", "The force constants were fitted to the forces in 108 randomly displaced supercells, with Born charges found by perturbation theory with r²SCAN.", "The strongest bonds set the cubic forces' share, which says little of a loosely held atom.", "The carriers' medians are weighted by the heat that each mode carries, and that of the free path needn't be the product of the other two. These medians follow whichever modes still carry the heat, so more scattering can raise them.", "Branches are counted from the lowest at each wavevector.", "The phonons' mesh has 2,025 wavevectors, and a listed mode's share of the heat is that of all its equivalent wavevectors together. The modes nearest Γ also stand for the longer waves that the mesh misses, so their shares, and those of the lowest frequencies, depend on the mesh. The four-phonon rates are sampled at random, so the lifetime and share of a mode that is scattered mostly that way can be far off.", "Tunnelling between branches is in the conductivity, and is left out of the shares of the heat and of the medians.", "Hydrogen's zero-point motion is large, and its effect on the force constants is left out. In our test, r²SCAN gave LiH 1.5 times its measured conductivity, and NaH 3 times a pressed pellet's.", "Wavevectors q are in the reciprocal axes of the conventional cell.", "The remaining notes are on the crystal's structure and ground state.", "The gap in r²SCAN is typically 20 to 30% too narrow, by our tests."], "caution": "Some of these results are doubtful; see the notes after them.", "values": {"conductivity_W_per_m_K": 2.4, "conductivity_by_axis_W_per_m_K": {"a": 2.9, "b": 2.9, "c": 1.6}, "isotopically_pure_conductivity_W_per_m_K": 2.5, "conductivity_in_100_nm_grains_W_per_m_K": 2.3, "conductivity_by_axis_within_one_100_nm_grain_W_per_m_K": {"a": 2.6, "b": 2.6, "c": 1.5}, "frequency_below_which_heat_is_carried_in_100_nm_grains_cm-1": {"50%": 124, "90%": 197}, "percent_of_heat_by_the_lowest_three_branches_in_100_nm_grains": 54, "lattice_thermal_diffusivity_mm2_per_s": 1.1, "isochoric_heat_capacity_MJ_per_m3_K": 2.18, "heat_carriers": {"median_free_path_nm": 3.1, "median_speed_km_per_s": 2.9, "median_lifetime_ps": 1.1, "percent_of_heat_capacity_that_carries_half_the_heat": 6.0}, "frequency_below_which_heat_is_carried_cm-1": {"50%": 117, "90%": 193}, "percent_of_heat_by_frequency_cm-1": {"0 to 25": 5, "25 to 50": 14, "50 to 75": 10, "75 to 100": 13, "100 to 125": 13, "125 to 150": 17, "150 to 175": 14, "175 to 200": 7, "200 to 225": 2, "225 to 250": 2, "over 250": 4}, "percent_of_heat_by_branch": {"1": 16, "2": 20, "3": 21, "4": 8, "5": 8, "6": 8, "7 to 18": 19}, "modes_that_carry_the_most_heat": [{"branch": 3, "at": "q = (1/15, 0, 0)", "equivalent_wavevectors": 4, "frequency_cm-1": 36, "speed_km_per_s": 6.1, "lifetime_ps": 14, "percent_of_heat": 3.9}, {"branch": 2, "at": "q = (1/15, 1/15, 0)", "equivalent_wavevectors": 4, "frequency_cm-1": 32, "speed_km_per_s": 3.8, "lifetime_ps": 20, "percent_of_heat": 1.7}, {"branch": 3, "at": "q = (1/15, 0, 1/9)", "equivalent_wavevectors": 8, "frequency_cm-1": 48, "speed_km_per_s": 6.0, "lifetime_ps": 3.5, "percent_of_heat": 1.5}, {"branch": 2, "at": "q = (1/15, 1/15, 1/9)", "equivalent_wavevectors": 8, "frequency_cm-1": 38, "speed_km_per_s": 3.8, "lifetime_ps": 7.8, "percent_of_heat": 1.2}, {"branch": 2, "at": "q = (1/15, 0, 0)", "equivalent_wavevectors": 4, "frequency_cm-1": 22, "speed_km_per_s": 3.8, "lifetime_ps": 10, "percent_of_heat": 1.0}, {"branch": 1, "at": "q = (1/15, 0, 0)", "equivalent_wavevectors": 4, "frequency_cm-1": 22, "speed_km_per_s": 3.7, "lifetime_ps": 8.7, "percent_of_heat": 0.9}, {"branch": 3, "at": "q = (2/15, 1/15, 1/9)", "equivalent_wavevectors": 16, "frequency_cm-1": 85, "speed_km_per_s": 5.6, "lifetime_ps": 1.5, "percent_of_heat": 0.9}, {"branch": 1, "at": "q = (1/15, 0, 1/9)", "equivalent_wavevectors": 8, "frequency_cm-1": 20, "speed_km_per_s": 2.8, "lifetime_ps": 8.7, "percent_of_heat": 0.8}], "heat_capacity_weighted_anharmonic_linewidth_percent_of_frequency": 6.3, "cubic_forces_at_classical_thermal_displacements_percent_of_harmonic": 25, "four_phonon_percent_of_heat_carrying_phonons_scattering": 27, "tunnelling_percent_of_conductivity": 13}, "structure": {"origin_choice": 2, "cell": {"a": 3.806, "c": 6.914}, "sites": [["Ca", "2c", 0.25, 0.25, 0.1914], ["H", "2a", 0.75, 0.25, 0], ["Cl", "2c", 0.25, 0.25, 0.6532]], "relaxed_in": "r²SCAN", "starting_structure": "a calculated one from the Materials Project"}, "ground_state": {"method": "r²SCAN", "program": "dft", "energy_above_hull_meV_per_atom": 0, "magnetic_order": "none"}, "notes_on_the_results": {"notes": ["The conductivity would be 48% higher without four-phonon scattering, and 2% lower in the relaxation-time approximation.", "Our own correction for the longest sound waves, which phono3py's mesh samples poorly, gives 5% of the conductivity.", "The grains' walls are taken to scatter every phonon. The conductivity in grains includes 0.31 W/(m K) of tunnelling, which was calculated again with the walls' scattering added to the modes' widths. The values by axis within one grain include tunnelling.", "Tunnelling isn't calculated again for the mean values without four-phonon scattering and with one isotope of each element, but is held at 0.31 W/(m K).", "By the fitted force constants, the lowest optical mode at Γ is 139 cm⁻¹, moving the atoms mostly perpendicular to c, with 54% of its kinetic energy on Ca and 46% on Cl; and the lowest mode of the waves that double the cell, at Z, is 77 cm⁻¹, moving the atoms mostly perpendicular to c, with 75% of its kinetic energy on Ca and 23% on Cl. A mode can be low because its atoms are heavy, so these shares needn't show which atom is held most loosely.", "At 600 K its phonons are strongly damped. Heat then also shifts their frequencies, which is left out, and can change the value by a third or more.", "A separate calculation of its harmonic spectrum, by frozen waves, found no imaginary mode at its own wavevectors."]}, "run_times": {"this_property": ["Drawing of randomly displaced supercells: 1 s on 4 vCPUs (Intel Xeon).", "r²SCAN single point, 112 runs: from 6 s (18 atoms, 12 k-points) to 19 s (30 atoms, 8 k-points) on 4 vCPUs, summing to 18 min.", "r²SCAN DFPT permittivity and Born charges with their ground state (6 atoms, 100 k-points, further k-points of its own for the field's response): 9 s on 4 vCPUs (AMD EPYC).", "phono3py and FourPhonon, phonon Boltzmann transport with three-phonon scattering and randomly sampled four-phonon processes, after a fit of force constants to given forces (6 atoms, 2,025 three-phonon q-points): 3.8 min on 16 vCPUs (AMD EPYC).", "Together these used 2.2 vCPU-hours."]}}